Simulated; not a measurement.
{"formula": "ZrV2B4", "space_group": "Immm", "property": "relaxed structure and formation energy", "method": {"name": "r²SCAN", "program": "dft", "known_error": "On alloys and other crystals with few anions or none in our tests, it missed measured formation enthalpies by 0.05 eV per atom and volumes by 1.5% on average. Its competing phases and elements may have used any of our builds. Put on one zero, their energies agreed within 0.13 meV per atom in nine of ten, but about one magnetic run in fifty ended in another state."}, "notes": ["A learned potential took the relaxation's first steps, and DFT finished it. No distortion of lower symmetry was looked for, except any that an order of spins or orbitals brings, so the crystal may be unstable against one.", "The hull is built from a list of measured and predicted phases of these elements, in the same method. Most of those were relaxed by a learned potential and then loosely by DFT, which in a few left the potential's cell as it was.", "In our tests the cohesive energies of 22 transition metals missed by 0.4 eV per atom on average, and a compound carries its elements' errors in proportion.", "The states at the Fermi level are averaged over about 0.1 eV.", "A label such as B1 counts that element's sites, in the structure's order.", "The formation energy is relative to ω-Zr (lower in r²SCAN than its usual form), bcc V and α-rhombohedral B.", "Our list of phases has no other structure of this formula, so none was compared."], "structure": {"cell": {"a": 3.066, "b": 3.239, "c": 13.562}, "sites": [["Zr", "2a", 0, 0, 0], ["V", "4j", 0.5, 0, 0.1894], ["B", "4i", 0, 0, 0.4276], ["B", "4j", 0.5, 0, 0.3584]], "relaxed_in": "r²SCAN", "before_relaxation": {"source": "a calculated one from the Alexandria database", "space_group": "Immm", "cell": {"a": 3.074, "b": 3.253, "c": 13.606}, "sites": [["Zr", "2a", 0, 0, 0], ["V", "4j", 0.5, 0, 0.1891], ["B", "4i", 0, 0, 0.4276], ["B", "4j", 0.5, 0, 0.3586]]}}, "values": {"formation_energy_eV_per_atom": -0.855, "energy_above_hull_meV_per_atom": 124, "cohesive_energy_eV_per_atom": 6.54, "band_gap_eV": 0.0, "states_at_fermi_level_per_eV_per_atom": 0.19, "unenhanced_sommerfeld_coefficient_mJ_per_K2_per_mol_of_atoms": 0.46, "density_g_per_cm3": 5.83, "volume_Å3_per_atom": 9.62, "magnetic_order": "none", "dimensions_of_bonding": 3, "is_polar": false, "nearest_neighbours_Å": {"B–B": 1.8, "V–B": 2.27, "Zr–B": 2.44}, "neighbours": {"Zr": "12 B (8 at 2.44 and 4 at 2.51 Å), 4 V at 2.99 Å and 4 Zr (2 at 3.07 and 2 at 3.24 Å)", "V": "7 B (2 at 2.27, 1 at 2.29 and 4 at 2.32 Å), 8 V (4 at 2.77, 2 at 3.07 and 2 at 3.24 Å) and 2 Zr at 2.99 Å", "B1": "3 B (2 at 1.80 and 1 at 1.96 Å), 2 V at 2.27 Å and 4 Zr at 2.44 Å", "B2": "2 B at 1.80 Å (117° apart), 5 V (1 at 2.29 and 4 at 2.32 Å) and 2 Zr at 2.51 Å"}, "lowest_mixture_of_other_formulas": [{"formula": "VB", "space_group": "Cmcm", "share_of_atoms": 0.571, "formation_energy_eV_per_atom": -0.917, "structure_is_from": "the Materials Project"}, {"formula": "ZrB2", "space_group": "P6/mmm", "share_of_atoms": 0.429, "formation_energy_eV_per_atom": -1.063, "structure_is_from": "the Materials Project"}], "energy_above_that_mixture_meV_per_atom": 124}, "notes_on_the_results": {"notes": ["No lower state came from starting with parallel spins.", "Its electrons could fill whole bands, but these overlap the next by at least 0.72 eV."]}, "run_times": {"relaxation_and_ground_state": ["The learned potential PET-OMat, first guess at the structure, which DFT may not use (7 atoms): 9 s on 4 vCPUs (AMD EPYC).", "r²SCAN single point, 5 runs (7 atoms): from 7 s (512 k-points, light settings) to 20 s (1,280 k-points) on 4 vCPUs (Intel Xeon), summing to 64 s.", "r²SCAN relaxation (7 atoms, 576 k-points, 6 steps): 24 s on 4 vCPUs (Intel Xeon).", "r²SCAN single point with band energies, 2 runs (7 atoms, 675 k-points): 7 s (bands at 512 k-points) and 12 s (bands at 1,765 k-points) on 16 vCPUs (Intel Xeon).", "r²SCAN single point with band energies, 2 runs (7 atoms, 675 k-points): 13 s (bands at 52 k-points) and 16 s (bands at 56 k-points) on 4 vCPUs (Intel Xeon).", "Together these used 13 vCPU-minutes."]}}